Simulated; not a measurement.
{"formula": "SrLa3O4Se3", "space_group": "Amm2", "property": "optical response and colour of a metal", "method": {"name": "r²SCAN", "program": "dft", "known_error": "In our tests on 21 metals, its reflectance near 633 nm missed the measured one by 4 percentage points in the median, but by 19 to 28 in copper, TiN and AuAl₂, and in an earlier test by 38 in VN."}, "notes": ["The spectrum is that of independent particles, without local fields or spin–orbit coupling. The free electrons' damping isn't calculated, but taken as 0.1 eV. The transitions between bands are smeared by 0.1 eV, and their lifetimes, which would smooth peaks and dips, are left out.", "The lowest plasmon is taken as the first energy at which ε₁ rises through zero with an ε₂ under 2, or under 5 if that zero is sharp. The strongest peak of energy loss can lie far higher."], "caution": "Some of these results are doubtful; see the notes after them.", "values": {"unscreened_plasma_energy_of_free_electrons_eV": 3.12, "least_unscreened_plasma_energy_over_polarisations_eV": 0.18, "polarisation_of_plasmon_and_onset": "along a", "lowest_plasmon_eV": 3.43, "interband_onset_eV": 0.84, "width_of_clear_window_above_plasmon_eV": 0.0, "reflectance_percent": {"450 nm": 26, "550 nm": 32, "633 nm": 33, "650 nm": 33}, "permittivity_at_633_nm": {"ε1": 0.25, "ε2": 2.4}, "interband_ε2": {"0.5 eV": 0.14, "0.75 eV": 0.22, "1 eV": 4.8, "1.25 eV": 11, "1.5 eV": 4.8, "2 eV": 2.2, "3 eV": 0.94, "5 eV": 3.4}, "colour_CIELAB": {"L*": 63, "a*": -2, "b*": 7, "C*": 7}, "sunlight_absorbed_by_an_opaque_piece_percent": 69, "daylight_through_a_10_nm_film_percent": 72, "width_of_hyperbolic_range_eV": 1.24, "absorption_of_a_small_sphere_in_water_um2_per_um3": {"400 to 700 nm": 20, "700 to 1350 nm": 2.3}, "mean_interband_ε2_from_800_to_2500_nm": 4.7}, "structure": {"cell": {"a": 8.19, "b": 4.213, "c": 13.794}, "sites": [["Sr", "2a", 0, 0, 0], ["La", "2b", 0.5, 0, 0.0099], ["La", "4c", 0.2407, 0, 0.673], ["O", "2a", 0, 0, 0.5911], ["O", "2b", 0.5, 0, 0.5967], ["O", "4c", 0.2567, 0, 0.0932], ["Se", "2a", 0, 0, 0.316], ["Se", "4c", 0.3228, 0, 0.3537]], "relaxed_in": "r²SCAN", "starting_structure": "a calculated one, made by putting other elements into a structure from the Materials Project or the Crystallography Open Database and relaxing it with the learned potential PET-OMat"}, "ground_state": {"method": "r²SCAN", "program": "dft", "energy_above_hull_meV_per_atom": 46, "magnetic_order": "none"}, "notes_on_the_results": {"notes": ["A reflectance is a flat surface's at normal incidence, and the colour is that of its mirror reflection in daylight. They and ε are means over polarisations. The film is free-standing, and the sunlight is AM1.5G. The sphere is far smaller than the wavelength, and a value for a range is a mean over photon energy.", "The crystal is so anisotropic that the film is calculated from the whole tensor of ε, and not from its mean. The film's value is the daylight that passes through flat grains which are much wider than the wavelength, averaged over all their orientations, for unpolarised light that falls face on. A single crystal 10 nm thick would pass 59 to 93%, depending on its orientation. A film whose grains are far smaller than its thickness would pass 66%, by Bruggeman's effective medium. We haven't tested either model of the grains against a measured film, and grains of a size between them can give a value outside both.", "The free electrons' plasma energy is 3.12 eV (5.3 along a, 1.1 along b and 0.2 along c). The plasmon is given for light polarised along a, where the crystal conducts best. That polarisation's ε₁ first rises through zero at 0.94 eV, but with an ε₂ of 8.8 that is too damped to count as a plasmon. The lowest zero that is sharp, or has little loss, is the plasmon at 3.43 eV. By axis, the lowest plasmons are: 3.43 eV (a zero at 0.94 eV is too damped) along a, 0.49 eV along b and none under 8 eV along c.", "Up to 8 eV, the mean ε₂ of the transitions between bands has local peaks of 12 at 1.2 eV and 6.4 at 7.3 eV. For light polarised along a, the ε₂ of the transitions between bands first reaches 1 at 0.84 eV. It is over 1 at the plasmon, so no clear window, in which it would stay under 1, opens there.", "At 633 nm, by axis, ε is −8.9 + 6.8i along a, 4.8 + 0.14i along b and 4.9 + 0.31i along c. Depending on the polarisation, it reflects 70% along a, 14% along b and 14% along c, a contrast of 56 points.", "Between 0.5 and 5 eV, a small sphere of it in water absorbs with its most prominent peak at 2.65 eV, where its cross-section for each volume is 33 μm² per μm³ and ε is −3.0 + 2.9i for the polarisation that absorbs most. The sphere's plasmon needs ε₁ near −3.5 and a small ε₂.", "From 1.43 eV to 2.67 eV the crystal is hyperbolic: ε₁ is negative for one polarisation and positive for another, and in both larger in size than ε₂. The loss matters least at 2.00 eV, where ε is −8.4 + 6.4i along a, 4.8 + 0.14i along b and 4.9 + 0.31i along c. Its lower end is set by the negative ε₁, and just beyond it ε is −18 + 19i along a. Its upper end is set by the negative ε₁, and just beyond it ε is −2.8 + 2.8i along a. The next widest such range is from 0.30 to 0.89 eV.", "Its free electrons move almost only along one direction. Such a metal often opens a gap by a Peierls distortion, which needs a larger cell or less symmetry than the relaxation allows. r²SCAN misplaces the f levels of La, so the transitions from or to them are unreliable."]}, "run_times": {"this_property": ["r²SCAN single point with independent-particle optics (11 atoms, 240 k-points, 109 empty bands): 38 min on 16 vCPUs (AMD EPYC)."]}}